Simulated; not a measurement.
{"formula": "Sr2Au7Ga2", "space_group": "C2/m", "property": "electric field gradients and quadrupole couplings", "method": {"name": "r²SCAN", "program": "dft", "known_error": "These runs use's own PAW data, which differ from the ground state's."}, "notes": ["The gradients are for atoms at rest. Vzz is the tensor's principal value of largest size. A coupling is the size of eQVzz/h, for the isotope's tabulated quadrupole moment Q (Stone, IAEA, INDC(NDS)-0833, 2021). A site's number counts its element's sites in the structure's order.", "Spin–orbit coupling is left out, which can move the gradients at and beside Au. In our tests it moved some heavy elements' by next to nothing, and Bi's in Bi₂Se₃ by over half."], "caution": "Some of these results are doubtful; see the notes after them.", "structure": {"cell": {"a": 10.762, "b": 8.942, "c": 5.545, "beta": 115.44}, "sites": [["Sr", "4g", 0, 0.2504, 0], ["Au", "2c", 0, 0, 0.5], ["Au", "4i", 0.2603, 0, 0.0021], ["Au", "8j", 0.1628, 0.2578, 0.6416], ["Ga", "4i", 0.2627, 0, 0.51]], "relaxed_in": "r²SCAN", "starting_structure": "a calculated one from the Alexandria database"}, "values": {"sites": {"Sr": {"Vzz_1e21_V_per_m2": 7.02, "asymmetry": 0.25, "isotope": "87Sr", "quadrupole_coupling_size_MHz": 51.7, "highest_NQR_line_MHz": 8.58}, "Au1": {"Vzz_1e21_V_per_m2": 25.3, "asymmetry": 0.36, "Vzz_axis": "at 88° to its shortest bond (to Au)", "isotope": "197Au", "quadrupole_coupling_size_MHz": 335, "highest_NQR_line_MHz": 171}, "Au2": {"Vzz_1e21_V_per_m2": 21.7, "asymmetry": 0.06, "Vzz_axis": "at 70° to its shortest bond (to Ga)", "isotope": "197Au", "quadrupole_coupling_size_MHz": 287, "highest_NQR_line_MHz": 144}, "Au3": {"Vzz_1e21_V_per_m2": -16.8, "asymmetry": 0.54, "Vzz_axis": "towards a neighbouring Au", "isotope": "197Au", "quadrupole_coupling_size_MHz": 222, "highest_NQR_line_MHz": 116}, "Ga": {"Vzz_1e21_V_per_m2": 7.1, "asymmetry": 0.41, "isotope": "69Ga", "quadrupole_coupling_size_MHz": 29.3, "highest_NQR_line_MHz": 15.1}}}, "ground_state": {"method": "r²SCAN", "program": "dft", "energy_above_hull_meV_per_atom": 79, "magnetic_order": "none"}, "notes_on_the_results": {"notes": ["By Löwdin's projections in the DFT code, Au1's d orbitals hold 9.69 electrons, and dxy + dx²−y² − (dxz + dyz)/2 − dz² is −0.04, with z along the axis of Vzz; Au2's d orbitals hold 9.70 electrons, and dxy + dx²−y² − (dxz + dyz)/2 − dz² is −0.03, with z along the axis of Vzz; Au3's d orbitals hold 9.67 electrons, and dxy + dx²−y² − (dxz + dyz)/2 − dz² is +0.05, with z along the axis of Vzz. These counts move charge from anions to cations, so they compare only between sites with like neighbours, and to about 0.03 electron. A positive imbalance makes Vzz more positive, but uneven p orbitals, which aren't counted, often outweigh it.", "The gradient at Au1, Au2 and Au3 is less sure than the known error says. Those of linear gold(I) were 11 to 38% too small, and those of square-planar gold(III) up to 1.9 mm/s off, most of all where the measured one is near zero.", "At Sr and Ga, a coarser mesh of k-points may change the gradient by up to a quarter, or by 0.04 × 10²¹ V/m² where it is small."]}, "run_times": {"this_property": ["r²SCAN single point with electric field gradients (11 atoms, 864 k-points): 69 s on 16 vCPUs (Intel Xeon).", "r²SCAN single point with electric field gradients on a coarser k-mesh as a check (11 atoms, 384 k-points): 98 s on 4 vCPUs (Intel Xeon).", "r²SCAN single point (11 atoms, 384 k-points): 25 s on 16 vCPUs (Intel Xeon).", "Together these used 32 vCPU-minutes."]}}